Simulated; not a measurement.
{"formula": "Ni0.625Zn0.375WO4", "space_group": "P2/c", "property": "random alloy", "of": {"alloy": "Ni1-xZnxWO4", "x": 0.375}, "method": {"name": "r²SCAN+U (U = 2.4 eV on Ni and 3 eV on W) on a special quasirandom cell of 96 atoms, at 0 K and without the entropy of mixing; the gap is HSE06's without spin–orbit coupling, from that cell's highest filled level to its lowest empty one", "program": "The DFT code, and icet 4.0 for the arrangement", "known_error": "In our tests on 44 magnetic insulators of 3d metals, HSE06 missed the measured gap, mostly an edge of absorption, by 0.7 eV on average, and was usually too wide."}, "notes": ["The gap is that of one small arrangement, whose outermost levels may lie on a few atoms, so it can differ in a larger cell.", "In our tests two codes' mixing energies differed by up to 1.3 meV per atom, which here would be 0.03 eV in the interaction parameter.", "r²SCAN+U can choose the wrong magnetic order for an end member, or give one to a crystal that really has none.", "The distances are means over each shared site's 6 nearest atoms.", "The formation energy is relative to Ni's fitted energy, hcp Zn, W's fitted energy and O₂'s fitted energy."], "structure": {"cell": {"a": 4.635, "b": 5.686, "c": 4.921, "beta": 90.18}, "sites": [[{"Ni": 0.625, "Zn": 0.375}, "2e", 0, 0.1654, 0.25], ["W", "2f", 0.5, 0.6809, 0.25], ["O", "4g", 0.2425, 0.1231, 0.5972], ["O", "4g", 0.282, 0.3926, 0.0667]], "relaxed_in": "r²SCAN+U", "starting_structure": "one between the relaxed NiWO4 and ZnWO4, both begun in the structure of NiWO4, which is a measured one from the Crystallography Open Database"}, "values": {"band_gap_eV": 4.14, "mixing_energy_meV_per_atom": 0.6, "interaction_parameter_eV_per_shared_site": 0.015, "formation_energy_eV_per_atom": -1.995, "net_spin_moment_μB_per_atom": 0.0, "mean_sizes_of_spin_moments_in_atomic_spheres_μB": {"Ni": 1.71}, "density_g_per_cm3": 7.91, "volume_Å3_per_atom": 10.81, "volume_above_vegards_law_percent": 0.0, "mean_nearest_neighbour_distances_Å": {"Ni–O": 2.07, "Zn–O": 2.09}}, "ground_state": {"method": "r²SCAN+U", "program": "dft", "energy_above_hull_meV_per_atom": 1}, "notes_on_the_results": {"notes": ["The cell's spins were started in the antiferromagnetic order that was found for NiWO4. No other start was tried, so a lower state may exist, and a real alloy's spins may be disordered. The mixing energy is taken from each end member's own lowest state, which for ZnWO4 has no moments.", "The search for the arrangement kept half of the Zn atoms on the sites of each direction of spin, as a random alloy has them on average. The cell is partly ordered, since its pairs' correlations miss a random alloy's by up to 0.56, so its mixing energy may differ from a random alloy's.", "The structure is the supercell's average, in NiWO4's symmetry, and the atoms lie up to 0.08 Å from its sites. A learned potential took the relaxation's first steps, and DFT finished it."]}, "run_times": {"this_property": ["r²SCAN+U single point, 15 runs: from 8 s (12 atoms, 72 k-points, light settings) to 84 s (24 atoms, 150 k-points, spin-polarised) on 4 vCPUs, summing to 5.2 min.", "r²SCAN+U single point, 7 runs (spin-polarised): from 7 s (24 atoms, 36 k-points, light settings) to 12 min (96 atoms, 4×4×4 k-mesh) on 16 vCPUs, summing to 13 min.", "r²SCAN+U relaxation (12 atoms, 72 k-points, spin-polarised, 7 steps): 41 s on 4 vCPUs (Intel Xeon Platinum 8488C).", "r²SCAN+U relaxation (96 atoms, 12 k-points, spin-polarised, 6 steps): 8.6 min on 16 vCPUs (Intel Xeon).", "r²SCAN+U single point with band energies, 3 runs (24 atoms, spin-polarised): from 61 s (150 k-points, bands at 26 k-points) to 69 s (24 k-points, bands at 15 k-points) on 4 vCPUs, summing to 3.3 min.", "r²SCAN+U single point with band energies, 3 runs (96 atoms, 4×4×4 k-mesh, spin-polarised): from 10 min (bands at 15 k-points) to 37 min (bands at 45 k-points) on 16 vCPUs (Intel Xeon), summing to 59 min.", "r²SCAN+U+SOC single point with band energies (24 atoms, 24 k-points, bands at 15 k-points): 99 s on 16 vCPUs (AMD EPYC).", "The learned potential PET-MAD, first guess at the structure, which DFT may not use (12 atoms): 12 s on 4 vCPUs (AMD EPYC).", "r²SCAN+U single point, 2 runs (12 atoms): 13 s (72 k-points, spin-polarised) and 15 s (300 k-points) on 4 vCPUs (AMD EPYC).", "r²SCAN+U relaxation (12 atoms, 72 k-points, 6 steps): 15 s on 4 vCPUs (AMD EPYC).", "r²SCAN+U single point with band energies, 2 runs (12 atoms, 300 k-points): 7 s (bands at 49 k-points) and 11 s (bands at 139 k-points) on 16 vCPUs (AMD EPYC).", "The learned potential PET-OMat, relaxations of the shaken end members, with the choice of their supercell (96 atoms): 50 s on 4 vCPUs (AMD EPYC).", "icet and the learned potential PET-OMat, search for a special quasirandom structure, and its relaxation to start DFT from, 2 runs (96 atoms): 44 to 54 s each on 4 vCPUs (AMD EPYC).", "HSE06 single point with band energies (96 atoms, 8 k-points, bands at 3 k-points, spin-polarised): 23 min on 32 vCPUs (Intel Xeon).", "Together these used 35 vCPU-hours.", "Of these, the runs added for a random alloy's supercell (methods run: r²SCAN+U, a learned potential, HSE06) used 35 vCPU-hours.", "A calculation may also rest on runs that weren't added for it.", "Its runs, timed or not, include those on its pure end members."]}}